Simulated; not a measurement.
{"formula": "HfZrP2", "space_group": "P-3m1", "property": "orbital make-up of the electronic states", "method": {"name": "r²SCAN, with Löwdin's projections of the states", "program": "our DFT code", "known_error": "In our tests on 61 crystals, our DFT code and VASP agreed within 0.05 eV on a centre and 1 point on a share nine times in ten, but another choice of orbitals often changes a share by 10 to 60% of itself, and typically moves a centre by 0.1 eV, or by 0.3 for an early metal's d and 0.7 for a metal's p."}, "notes": ["Our DFT code projects the states on free atoms' orbitals, made orthogonal by Löwdin's method, and our own script averages over energy, so counts and shares are approximate.", "A shell's centre is the mean energy of the middle 80% of its filled states, over all its element's atoms, and its marks are the means around their 10% and 90% points. Its count includes its share of the bonds, so a formally empty shell has one too.", "Energies are from the Fermi level, and states are counted down to −17 eV. A shell may have gaps between its marks, so its centre is a mean and needn't be a level. Weight in a distant band can pull a mark far out, and the centre too.", "Densities of states are of both spins, and are converged to about 5%, except beside narrow peaks and in dips. Those at the Fermi level are averaged over about 0.1 eV, so beside a steep edge they take in its tail.", "The rest of the states lies in shells that aren't named, such as most elements' outer s, or in no orbital, as between the atoms. Most metals' empty p shells aren't projected on, so their neighbours' counts and shares take in part of that weight.", "These states are calculated without spin–orbit coupling, which would split Hf 5d."], "values": {"filled_shells": {"Hf 5d": {"electrons_per_atom": 3.1, "centre_eV": null, "lower_mark_eV": null, "upper_mark_eV": -0.7}, "Zr 4d": {"electrons_per_atom": 3.1, "centre_eV": -3.29, "lower_mark_eV": null, "upper_mark_eV": -0.6}, "P 3p": {"electrons_per_atom": 3.8, "centre_eV": -4.04, "lower_mark_eV": -5.8, "upper_mark_eV": -2.4}}, "states_at_the_fermi_level_per_eV_per_atom": 0.29, "mean_states_per_eV_per_atom_in_ranges_from_the_fermi_level": {"−1.5 to 0 eV": 0.31, "−0.3 to 0 eV": 0.25, "0 to 0.3 eV": 0.29, "0 to 1.5 eV": 0.5}, "shares_at_the_fermi_level_percent": {"Zr 4d": 45, "Hf 5d": 40, "P 3p": 8, "the rest": 6}, "states_at_the_fermi_level_per_eV_per_atom_of_its_element": {"Hf 5d": 0.47, "Zr 4d": 0.52, "P 3p": 0.049}}, "structure": {"cell": {"a": 3.687, "c": 12.459}, "sites": [["Hf", "2d", "1/3", "2/3", 0.1155], ["Zr", "2d", "1/3", "2/3", 0.3832], ["P", "1a", 0, 0, 0], ["P", "1b", 0, 0, 0.5], ["P", "2d", "1/3", "2/3", 0.7538]], "relaxed_in": "r²SCAN", "starting_structure": "a calculated one from the Open Quantum Materials Database"}, "ground_state": {"method": "r²SCAN", "program": "our DFT code", "energy_above_hull_meV_per_atom": 0, "magnetic_order": "none"}, "notes_on_the_results": {"notes": ["Part of Hf 5d lies far down, among the s bands, which pull its lower mark down to −9.5 eV, and can pull its centre too, which comes out at −3.73 eV, so neither is given as a value.", "Part of Zr 4d lies far down, among the s bands, which pull its lower mark down to −8.3 eV, so that isn't given as a value.", "Within 1.5 eV of the Fermi level the density of states, per eV and atom and averaged over about 0.1 eV, is highest (0.83) at +1.45 eV. Within 1.5 eV of the Fermi level it is lowest (0.21) at the lower end of that range."]}, "run_times": {"this_property": ["Our DFT code, r²SCAN single point with density of states (8 atoms, 363 k-points, 2,646-point k-mesh for the density of states): 20 s on 16 vCPUs (Intel Xeon)."]}}